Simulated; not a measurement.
{"property": "migration barrier of a dopant or an impurity", "host": "WS2", "host_structure": "bulk 2H", "guest": "Zr", "defect": "interstitial Zr", "charge": 2, "unpaired_electrons": 2, "choice_of_charge": "A rough first look in r²SCAN tried the charges +4, +3, +2, +1 and 0. This one was taken as the lowest of those over part of the gap. It needn't be the stable one at a given Fermi level.", "definition": "The highest point of the lowest path that was found on which the guest can travel without end in at least one direction, counted from the defect's lowest form (a form is a relaxed local minimum), at a fixed charge and spin. As for diffusion in equilibrium, the path needn't pass through that form, though a guest that starts there has to get out of it first. The guest may take a host atom's site while that atom stays beside it (within 3.3 Å for the lowest form, unless the path has a lower one, and about 4.7 Å on the way, or 0.3 Å more in the larger cell). It leaves out the energy to form the defect, and any trapping at others.", "method": "Plane-wave PAW DFT in our DFT code, on the host's measured lattice (Schutte et al., 1987, doi:10.1016/0022-4596(87)90057-0), with the supercell fixed and all atoms free, but for one far atom in each layer, whose two coordinates along the layer were fixed to keep the layers in register. Forms were relaxed from many starts and joined by climbing-image elastic bands, in r²SCAN at 420 eV, in 72 sites with one mean-value k-point. The search then went on from its low forms and hops in 192 sites with one mean-value k-point. In all it took 175 relaxations and 162 bands in r²SCAN. r²SCAN's barrier is from single points on the deciding structures, at 520 eV with 2×2×2 k-points. HSE06's adds to each of those the change from r²SCAN to HSE06 in the 72-site cell, where both relaxed the forms and the bands. HSE06 had no search of its own. The number of unpaired electrons was held, and a path on which it changes could be lower. A charged cell has a uniform background, and no correction, which would nearly cancel in a barrier. There is no zero-point, thermal, spin–orbit or added dispersion term.", "known_errors": "Against measured barriers of interstitials, r²SCAN missed 13 in covalent semiconductors, mostly silicon, by 0.11 eV on average (at worst 0.75 too low); 5 of H, Li and He in TiO₂, SnO₂ and In₂O₃ by 0.42 eV on average (at worst 1.15 too low); and 10 loosely measured ones, most in nitrides, by 0.43 eV on average (at worst 1.15 too low). HSE06 did about as well. None was of a halogen or in HfO₂, ZrO₂ or Al₂O₃, and a measured barrier can include trapping or be along a harder direction. The search can miss a lower form or path. A second one, with other random starts and twice the effort, moved 3 of 97 barriers by over 0.1 eV. VASP, on the same structures, came within 0.02 eV of 18 r²SCAN barriers of closed-shell defects in hosts with a gap, on average, and 0.11 at worst.", "doubts": ["Some of these results are doubtful; see the notes after them."], "migration_barrier_eV": {"r2SCAN": null, "HSE06": null}, "why_null": {"r2SCAN": "An elastic band at the top of the path is highest at an end that lies above its own form, so that hop's saddle wasn't found.", "HSE06": "An elastic band at the top of the path is highest at an end that lies above its own form, so that hop's saddle wasn't found."}, "path": {"about": "Structures and energies here are r²SCAN's as relaxed, before the final single points, and energies count from form A. A letter stands for all of a form's copies by symmetry, and a hop may be taken either way. Up to five of the lowest forms are listed, with those on the path. Other atoms than those named may lie well off their sites. A hop's end can differ from its form's energy, since with few k-points the copies do, and since nearly alike structures count as one form.", "forms": {"A": {"r2SCAN_energy_eV": 0.0, "is": "Zr between the sites. Nearest to the guest are 6 S at 2.51 Å."}, "B": {"r2SCAN_energy_eV": 0.88, "is": "Zr between the sites. Nearest to the guest are 2 S at 2.33 Å and 4 S at 2.74 Å."}, "C": {"r2SCAN_energy_eV": 6.77, "is": "Zr 0.7 Å from a site of W, with a displaced W atom 2.4 Å from it. Nearest to the guest are 2 S at 2.35 Å, 1 W at 2.37 Å, 2 W at 2.74 to 2.78 Å and 4 S at 2.78 to 2.83 Å."}}, "hops": [{"hop": 1, "between": ["B", "A"], "largest_moves": "Zr by 1.6 Å", "r2SCAN_energies_along_it_eV": [1.2, 0.9, 0.99, 0.6, 0.1, 0.0], "is_the_highest": true, "its_moments_or_occupations_change_on_the_way": true}], "a_sequence_of_hops_that_repeats": [1, 1], "at_the_highest_saddle": "Nearest to the guest are 2 S at 2.26 to 2.33 Å and 4 S at 2.74 to 2.82 Å."}, "other_spins_with_energies_over_this_lowest_form": [{"unpaired_electrons": 0, "is_a_closed_shell": true, "lowest_form_eV": {"r2SCAN_in_the_smaller_cell": 0.27}, "top_of_its_path_eV": {"r2SCAN_in_the_smaller_cell": 1.47}}], "r2SCAN_as_relaxed_by_sites_in_the_supercell_eV": {"72": 1.25, "192": 1.2, "72, for the larger cell's form and saddle": 1.24}, "structures": {"about": "The cells are the host's measured ones. The atoms are those within 4.5 Å of the guest, in Å from it, as r²SCAN relaxed them. The saddle needn't lie beside the lowest form.", "space_group": "P6_3/mmc (194)", "conventional_cell_ang": [[3.153, 0.0, 0.0], [-1.577, 2.731, 0.0], [0.0, 0.0, 12.323]], "supercell_ang": [[12.612, 0.0, 0.0], [-6.306, 10.922, 0.0], [0.0, 0.0, 24.646]], "lowest_form": ["Zr 0.00 0.00 0.00", "S 1.63 -0.94 1.67", "S 1.63 0.94 -1.67", "S -1.63 -0.94 1.66", "S 0.00 -1.88 -1.67", "S 0.00 1.88 1.67", "S -1.63 0.94 -1.67", "W 0.00 -1.85 3.20", "W 0.00 1.85 -3.20", "W 1.60 0.93 3.21", "W 1.60 -0.93 -3.21", "W -1.60 -0.93 -3.21", "W -1.61 0.93 3.21", "S 3.15 1.82 1.60", "S 3.15 -1.82 -1.60", "S 0.00 -3.64 1.60", "S -3.15 -1.82 -1.60", "S 0.00 3.64 -1.60", "S -3.15 1.82 1.60"], "highest_saddle": ["Zr 0.00 0.00 0.00", "S 0.00 -1.16 -1.94", "S 0.00 1.30 1.93", "S -1.55 -1.60 1.59", "S 1.55 -1.60 1.59", "S -1.55 1.73 -1.59", "S 1.56 1.73 -1.59", "W 0.00 -0.73 3.24", "W 0.00 0.86 -3.24", "S -3.13 -0.93 -1.67", "S 3.13 -0.94 -1.67", "S -3.11 1.07 1.67", "S 3.11 1.07 1.67", "W -1.65 -1.88 -3.35", "W 1.66 -1.88 -3.35", "W -1.65 2.03 3.35", "W 1.65 2.02 3.35", "S -1.59 -3.63 -1.68", "S 1.59 -3.63 -1.68", "S -1.58 3.78 1.68", "S 1.59 3.78 1.68"]}, "notes_on_the_results": {"doubts": ["The lowest form's or the saddle's largest moves, in the smaller cell and then in HSE06, add up to over 0.8 Å, so HSE06's value is less sure."]}, "warnings_in_any_run_including_those_set_aside": {"cutoff_below_recommended": "The cutoff of 420 eV is below the recommended 500 eV.", "changed_orbitals": "An atom's p, d or f electrons moved to other orbitals or atoms between two SCF runs.", "lost_moment": "An atom or the cell lost its initial magnetic moment.", "changed_spin": "The magnetic moment of an atom or the cell changed by 0.2 Bohr magnetons between two SCF runs.", "neb_electronic_states": "The barrier may be based on energies from two different electronic states.", "barrier_in_doubt": "The path is highest at an end point, so it has no barrier, to the accuracy of force_tolerance.", "neb_end_point": "The last end point has a residual force of 0.182 eV/Å, so the barrier from this end point is underestimated."}, "run_times": ["a first look at one charge, with several r²SCAN relaxations side by side, in our DFT code (73 atoms): 526 s on 16 vCPUs (AMD EPYC).", "a stretch of the search, which is many r²SCAN relaxations and elastic bands, in our DFT code, 6 runs (73 atoms): 1,825 to 6,786 s each on 16 vCPUs (AMD EPYC).", "r²SCAN single point, in our DFT code, 6 runs (73 atoms): 11 to 27 s each on 16 vCPUs (AMD EPYC).", "a stretch of the search, which is many r²SCAN relaxations and elastic bands, in our DFT code, 2 runs (193 atoms): 4,060 to 6,923 s each on 32 vCPUs (AMD EPYC, Intel Xeon).", "r²SCAN single point, at the higher cutoff and on the finer mesh, in our DFT code, 2 runs (193 atoms): 515 to 586 s each on 16 vCPUs (AMD EPYC).", "relaxations in r²SCAN and then in HSE06, in our DFT code (73 atoms): 416 s on 16 vCPUs (AMD EPYC).", "elastic bands in r²SCAN and then in HSE06, with their ends' relaxations, in our DFT code (73 atoms): 1,251 s on 16 vCPUs (AMD EPYC).", "HSE06 single point, in our DFT code (73 atoms): 149 s on 16 vCPUs (AMD EPYC)."]}